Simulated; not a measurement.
{"conductor": "Ru (hcp)", "grain_boundary": "asymmetric 86° boundary (8 -9 1 5)/(4 -3 -1 -15)", "guest": "C", "series": ["C at the asymmetric 86° boundary (8 -9 1 5)/(4 -3 -1 -15) of Ru (hcp)", "3.86 guests per nm² at the asymmetric 86° boundary (8 -9 1 5)/(4 -3 -1 -15) of Ru (hcp)"], "method_of_the_energies": "Plane-wave PAW DFT in our DFT code, at 0 K, without vibrations or spin–orbit coupling. The periodic cell has 238 atoms, and two boundaries about 15 Å apart, which an inversion makes alike. r²SCAN relaxed its atoms (to 0.015 eV/Å, on a coarser mesh, and without the program's test for saddles) and its third vector. The energies are single points on a mesh of 20 k-points in the whole zone, in a single layer along the normal, with a Gaussian smearing of 0.15 eV extrapolated to none, and with the search for lower electronic states on. Those in PBEsol and RPBE are on r²SCAN's structures, scaled evenly to each method's own bulk volume. The plane waves fade out smoothly around 540 eV in r²SCAN, 510 eV in PBEsol and 510 eV in RPBE. The segregation energy is the mean cost of moving a guest to the boundary from the perfect crystal, so a negative one favours the boundary. In the perfect crystal the guest has the lowest of 3 forms that r²SCAN relaxed, in holes that a learned potential proposed or in an atom's place. That cell is fixed, and has 144 sites and 66 k-points. Any of the host's atoms that are gained or lost count at the bulk's energy. The clean boundary has the same cutoffs and k-points.", "method_of_the_resistance": "Landauer transmission at zero bias between two semi-infinite perfect crystals, from plane-wave PAW DFT in our DFT code, in r²SCAN, PBEsol and LAK (the meta-GGA of Lebeda, Aschebrock and Kümmel), all on one structure. The junction's potential comes from a slab of 352 atoms, with about 15 Å or more of each crystal, k-points that span 38 Å or more, a Gaussian smearing of 0.1 eV and no search for lower electronic states. Each crystal's potential comes from a bulk run of its own. The plane waves fade out smoothly around 540 eV in r²SCAN, 510 eV in PBEsol and 570 eV in LAK. The conductance per area, G, is averaged over the electrons' energies at 300 K, with the atoms at rest, and is summed over 52 inequivalent k-points in r²SCAN, on a fixed mesh of 10×10. With G₁ and G₂ the perfect crystals' ballistic conductances, the specific resistance is 1/G − (1/G₁ + 1/G₂)/2, a formula that takes the arriving electrons' directions to be randomised. 1 fΩ m² is 10⁻¹⁵ Ω m². The junction is one boundary of the periodic cell, cut midway to the next on each side, and not relaxed again. The program's second, refined self-consistent run was left out.", "structure_found_by": "The clean boundary is the lowest that r²SCAN relaxed after a search on learned potentials. Each of its repeats was given 4 guests. 2 independent searches, and one more from their best, made 5,436 trials on the learned NEP89 and PET-MAD-XS, many with annealing, that varied the guests' places and the host's atoms. The learned PET-MAD ranked the best, and another learned potential annealed the lowest again. r²SCAN relaxed 11 candidates, and this is the lowest that ended soundly, as the relaxation's mesh ranked them. No larger repeat was tried, and the search kept the boundary to a layer about 10 Å thick. The host could rebuild, so the added resistance includes any change of the host's own form, and the segregation energy any gain that the clean boundary's search had missed.", "tests": "For three lone O and C atoms at such boundaries in Ru and Cu, finer meshes at the boundary changed the segregation energy by at most 0.025 eV (2.5%). A finer sum over k-points, with 15 Å of each crystal in place of 11, changed the added resistance by at most 3% of itself. Thicker grains weren't tested with a guest. Without one, grains about 1.7 times as thick changed the resistance by 7% in MoSi2, by 4% in Cu and by under 2% in seven other conductors. On 15 ordered grain boundaries in 11 conductors, 25 Å of each crystal in the slab changed the resistance by at most 0.5%. As a second code, SIESTA with TBtrans repeated 21 of our smaller general boundaries and faults in PBEsol, on the same structures and by the same formula. Of those, 9 had guests, and all were drawn at random. Our DFT code's whole resistance differed from SIESTA's by a median 0.9%, and by at most 19%.", "lab_check": "We found no usable measurement of what a known amount of an impurity adds to a boundary's resistance. On elemental metals' clean boundaries this method missed its lab check, as in earlier studies, since real polycrystals resisted up to several times as much. These energies haven't been compared with measurements.", "geometry": {"chosen": "At random, from the boundaries with unlike planes on the two sides that fit a small periodic cell, are turned by over 15° and lie over 10° from a symmetric one. It stands for a general boundary, but isn't a draw from a real film's.", "lower grain": {"plane": "(8 -9 1 5)", "along_x": "[0 -1 1 -2]"}, "upper grain": {"plane": "(4 -3 -1 -15)", "along_x": "[-2 -5 7 0]"}, "disorientation_deg": 86, "that_smallest_equivalent_rotation's_axis_from_the_boundary's_normal_deg": 52, "largest_strain_of_either_grain_in_the_plane_percent": 0.14, "r²SCAN_lattice_constants_A": [2.704, 2.704, 4.262]}, "doubts": ["Some of these results are doubtful; see the notes after them."], "guests_per_nm2": 3.86, "segregation_energy_eV": {"r²SCAN": -1.62, "PBEsol": -1.66, "RPBE": -1.41}, "resistance": {"r²SCAN": {"specific_resistance_fOhm_m2": 0.795, "conductance_per_fOhm_m2": 0.7118, "perfect_crystal's_ballistic_conductance_per_fOhm_m2": {"lower grain": 1.53, "upper grain": 1.76}, "percent_of_channels_reflected": {"lower grain": 53.6, "upper grain": 59.6}, "percent_that_must_reflect_for_want_of_a_channel_at_the_same_wavevector_of_this_cell": {"lower grain": 0.0, "upper grain": 13.0}, "change_in_the_resistance_on_every_other_k_point_percent": 0.6}, "PBEsol": {"specific_resistance_fOhm_m2": 0.796, "conductance_per_fOhm_m2": 0.7101, "perfect_crystal's_ballistic_conductance_per_fOhm_m2": {"lower grain": 1.53, "upper grain": 1.75}, "percent_of_channels_reflected": {"lower grain": 53.5, "upper grain": 59.5}, "percent_that_must_reflect_for_want_of_a_channel_at_the_same_wavevector_of_this_cell": {"lower grain": 0.0, "upper grain": 13.0}, "change_in_the_resistance_on_every_other_k_point_percent": 0.5}, "LAK": {"specific_resistance_fOhm_m2": 0.803, "conductance_per_fOhm_m2": 0.7087, "perfect_crystal's_ballistic_conductance_per_fOhm_m2": {"lower grain": 1.54, "upper grain": 1.77}, "percent_of_channels_reflected": {"lower grain": 53.9, "upper grain": 59.9}, "percent_that_must_reflect_for_want_of_a_channel_at_the_same_wavevector_of_this_cell": {"lower grain": 0.0, "upper grain": 13.0}, "change_in_the_resistance_on_every_other_k_point_percent": 0.6}}, "its_range_across_methods_as_percent_of_their_mean": 1.0, "resistivity_that_one_such_boundary_across_a_line_every_10_nm_would_add_uOhm_cm": {"r²SCAN": 7.95, "PBEsol": 7.96, "LAK": 8.03}, "the_clean_boundary": {"r²SCAN_energy_J_m2": 2.27, "specific_resistance_fOhm_m2": {"r²SCAN": 0.814, "PBEsol": 0.816, "LAK": 0.822}}, "added_resistance": {"fOhm_m2": {"r²SCAN": -0.019, "PBEsol": -0.02, "LAK": -0.019}, "as_percent_of_the_clean": {"r²SCAN": -2.3, "PBEsol": -2.5, "LAK": -2.3}, "agreement": "Every method has the resistance fall.", "fOhm_m2_on_every_other_k_point": {"r²SCAN": -0.02, "PBEsol": -0.021, "LAK": -0.021}}, "the_boundary": {"about": "In r²SCAN, against the perfect crystal with as many atoms. An atom is disturbed if its dozen or so nearest neighbours lie, as a root mean square, over 0.26 Å from their places on either side. Those counts, the distances and the holes are of the host's atoms alone. A guest's neighbours reach to 1.25 times its shortest bond to another element, allowing for the atoms' sizes.", "guests": [{"height_over_the_boundary's_plane_A": 0.7, "neighbours_A": [["Ru", 2.07], ["Ru", 2.1], ["Ru", 2.13], ["Ru", 2.15], ["Ru", 2.23], ["Ru", 2.25]], "Voronoi_volume_A3": 10.6, "Bader_charge_e": -0.85}, {"height_over_the_boundary's_plane_A": -0.9, "neighbours_A": [["Ru", 2.01], ["Ru", 2.01], ["Ru", 2.06], ["Ru", 2.06], ["Ru", 2.12]], "Voronoi_volume_A3": 10.4, "Bader_charge_e": -0.82}, {"height_over_the_boundary's_plane_A": -0.1, "neighbours_A": [["Ru", 2.08], ["Ru", 2.09], ["Ru", 2.09], ["Ru", 2.1], ["Ru", 2.27], ["Ru", 2.31]], "Voronoi_volume_A3": 10.6, "Bader_charge_e": -0.8}, {"height_over_the_boundary's_plane_A": -0.3, "neighbours_A": [["Ru", 2.07], ["Ru", 2.07], ["Ru", 2.13], ["Ru", 2.13], ["Ru", 2.13], ["Ru", 2.22]], "Voronoi_volume_A3": 10.4, "Bader_charge_e": -0.85}], "the_guest_in_the_bulk": {"sort": "an added atom", "neighbours_A": [["Ru", 2.0], ["Ru", 2.0], ["Ru", 2.0], ["Ru", 2.0], ["Ru", 2.0], ["Ru", 2.0]], "Voronoi_volume_A3": 8.0, "Bader_charge_e": -0.9}, "host's_atoms_gained_by_each_repeat": -1, "with_the_guests": {"repeat's_area_A2": 103.6, "excess_volume_A3_per_A2": 0.47, "disturbed_atoms_per_nm2": 36.7, "thickness_of_their_layer_A": 6.3, "change_in_pairs_within_3.24_A_per_nm2": {"Ru–Ru": -23.2}, "shortest_distances_A": {"Ru–Ru": {"here": 2.38, "in_the_bulk": 2.64}}, "roomiest_hole's_distance_to_its_atoms_A": {"here": 2.22, "in_the_bulk": 1.89}}, "clean": {"repeat's_area_A2": 103.6, "excess_volume_A3_per_A2": 0.33, "disturbed_atoms_per_nm2": 38.6, "thickness_of_their_layer_A": 6.7, "change_in_pairs_within_3.24_A_per_nm2": {"Ru–Ru": -19.3}, "shortest_distances_A": {"Ru–Ru": {"here": 2.38, "in_the_bulk": 2.64}}, "roomiest_hole's_distance_to_its_atoms_A": {"here": 2.19, "in_the_bulk": 1.89}}}, "structure": {"repeat_in_the_plane_A": [[9.7382, 0.0, 0.0], [0.3638, 10.6345, 0.0]], "lower_crystal": {"fills_the_heights_below_A": -0.13, "vectors_A": [[9.7382, 0.0, 0.0], [0.3638, 10.6345, 0.0], [1.1266, -2.4437, 0.2608]], "atoms_A": [["Ru", 5.617, 1.09, -0.022], ["Ru", 4.123, 0.629, 2.108]]}, "atoms_between_A": [["Ru", 5.62, 1.092, -0.011], ["Ru", 4.482, 9.543, 0.011], ["Ru", 7.113, 9.28, 0.227], ["Ru", 5.613, 7.102, 0.275], ["Ru", 8.233, 6.835, 0.492], ["Ru", 6.738, 4.655, 0.534], ["Ru", 9.362, 4.394, 0.753], ["Ru", 7.867, 2.221, 0.808], ["Ru", 0.744, 1.951, 1.023], ["Ru", 9.357, 10.412, 1.062], ["Ru", 2.241, 10.137, 1.292], ["Ru", 0.743, 7.958, 1.328], ["Ru", 3.361, 7.697, 1.54], ["Ru", 1.87, 5.512, 1.602], ["Ru", 4.495, 5.245, 1.816], ["Ru", 3.002, 3.072, 1.846], ["Ru", 5.615, 2.807, 2.067], ["Ru", 4.135, 0.62, 2.134], ["Ru", 6.746, 0.366, 2.305], ["Ru", 5.604, 8.829, 2.339], ["Ru", 8.248, 8.567, 2.56], ["Ru", 6.735, 6.398, 2.622], ["Ru", 9.368, 6.121, 2.849], ["Ru", 7.834, 3.933, 2.88], ["Ru", 0.751, 3.661, 3.121], ["Ru", 8.974, 1.495, 3.15], ["Ru", 1.895, 1.234, 3.367], ["Ru", 0.744, 9.684, 3.442], ["Ru", 3.359, 9.406, 3.672], ["Ru", 1.881, 7.238, 3.689], ["Ru", 4.49, 6.963, 3.855], ["Ru", 3.015, 4.806, 3.959], ["Ru", 5.599, 4.536, 4.194], ["Ru", 4.149, 2.354, 4.236], ["Ru", 5.657, 10.547, 4.392], ["Ru", 6.757, 2.09, 4.451], ["Ru", 6.734, 8.089, 4.623], ["Ru", 8.254, 10.275, 4.683], ["Ru", 9.369, 7.855, 4.934], ["Ru", 7.853, 5.66, 4.957], ["Ru", 0.768, 5.365, 5.166], ["Ru", 8.96, 3.253, 5.242], ["Ru", 1.887, 2.952, 5.393], ["Ru", 0.329, 0.82, 5.499], ["Ru", 3.011, 0.5, 5.679], ["Ru", 1.829, 9.006, 5.827], ["Ru", 4.571, 8.659, 5.957], ["Ru", 3.002, 6.504, 6.024], ["Ru", 5.57, 6.195, 6.286], ["Ru", 4.131, 3.933, 6.436], ["Ru", 5.293, 1.547, 6.506], ["Ru", 6.708, 3.825, 6.548], ["Ru", 7.873, 1.322, 6.838], ["Ru", 7.725, 7.469, 6.847], ["C", 4.808, 10.388, 7.051], ["Ru", 9.257, 9.665, 7.086], ["Ru", 0.813, 6.974, 7.189], ["Ru", 8.897, 5.076, 7.294], ["Ru", 0.414, 2.645, 7.419], ["C", 4.184, 7.341, 7.585], ["Ru", 1.918, 4.679, 7.65], ["Ru", 1.49, 0.26, 7.714], ["C", 6.979, 5.762, 7.78], ["Ru", 6.57, 9.855, 7.859], ["Ru", 3.804, 9.274, 8.393], ["C", 3.651, 4.089, 8.606], ["Ru", 7.938, 3.216, 8.725], ["Ru", 5.284, 2.775, 8.737], ["Ru", 1.243, 8.724, 8.763], ["Ru", 5.762, 7.291, 8.928], ["Ru", 2.65, 2.249, 9.0], ["Ru", 8.396, 8.039, 9.062], ["Ru", 2.99, 6.748, 9.174], ["Ru", 9.733, 1.48, 9.461], ["Ru", 7.196, 0.94, 9.546], ["Ru", 0.427, 6.116, 9.611], ["Ru", 7.572, 5.575, 9.771], ["Ru", 4.608, 0.446, 9.82], ["Ru", 4.912, 4.982, 10.099], ["Ru", 2.359, 10.469, 10.205], ["Ru", 2.3, 4.445, 10.37], ["Ru", 9.43, 9.863, 10.429], ["Ru", 6.765, 9.222, 10.543], ["Ru", 9.471, 3.822, 10.68], ["Ru", 4.211, 8.603, 10.879], ["Ru", 6.775, 3.19, 10.941], ["Ru", 4.179, 2.612, 11.164], ["Ru", 1.586, 8.001, 11.169], ["Ru", 1.569, 2.04, 11.435], ["Ru", 8.693, 7.379, 11.464], ["Ru", 6.063, 6.825, 11.572], ["Ru", 8.639, 1.414, 11.756], ["Ru", 3.44, 6.262, 11.855], ["Ru", 6.054, 0.835, 11.972], ["Ru", 0.825, 5.66, 12.194], ["Ru", 3.478, 0.217, 12.228], ["Ru", 7.937, 5.033, 12.433], ["Ru", 1.191, 10.272, 12.517], ["Ru", 5.297, 4.465, 12.671], ["Ru", 8.287, 9.652, 12.745], ["Ru", 2.696, 3.873, 12.97], ["Ru", 5.688, 9.06, 12.997], ["Ru", 9.801, 3.26, 13.219], ["Ru", 3.082, 8.468, 13.246], ["Ru", 7.165, 2.67, 13.492], ["Ru", 0.444, 7.885, 13.533], ["Ru", 4.555, 2.086, 13.74], ["Ru", 7.538, 7.271, 13.776], ["Ru", 1.947, 1.483, 13.99], ["Ru", 4.938, 6.701, 14.039], ["Ru", 9.062, 0.885, 14.277], ["Ru", 2.32, 6.107, 14.304], ["Ru", 6.435, 0.281, 14.513], ["Ru", 9.43, 5.508, 14.568], ["Ru", 4.186, 10.329, 14.79], ["Ru", 6.799, 4.913, 14.829], ["Ru", 1.574, 9.733, 15.049], ["Ru", 4.192, 4.32, 15.084], ["Ru", 8.681, 9.132, 15.309], ["Ru", 1.564, 3.723, 15.352]], "upper_crystal": {"fills_the_heights_above_A": 15.456, "vectors_A": [[-9.7382, 0.0, 0.0], [-0.3638, -10.6345, 0.0], [-2.6212, -0.5951, 0.2604]], "atoms_A": [["Ru", 1.568, 3.721, 15.348], ["Ru", 1.945, 1.479, 14.002]]}}, "notes_on_the_results": {"doubts": ["The host has changed its form, which the added resistance includes. With the guests taken out again, r²SCAN relaxes it to 0.79 eV a repeat above the clean form, where it has 0.74 fΩ m² against the clean form's 0.814."]}, "run_times": ["search for the boundary's low forms, on the learned potentials NEP89, PET-MAD-XS and PET-MAD, 3 runs: 3,838 to 3,876 s each on 32 vCPUs (AMD EPYC, Intel Xeon).", "anneals by molecular dynamics, and relaxations with a learned potential, and not DFT (238 atoms): 1,071 s on one shared H100.", "r²SCAN relaxation of a form of the boundary, in our DFT code, 11 runs (238 atoms): 22 to 39 s each on one H100.", "r²SCAN single points of the grains' perfect crystals, in our DFT code, 2 runs (2 atoms): 8 to 21 s each on one H200.", "r²SCAN relaxation of the clean boundary, in our DFT code (232 atoms): 12 s on one H200.", "relaxations of the guest in the perfect crystal's holes, on the learned potential PET-MAD (145 atoms): 63 s on 16 vCPUs (Intel Xeon).", "r²SCAN relaxation of the guest in the perfect crystal, in our DFT code, 3 runs (144 to 145 atoms): 190 to 307 s each on 16 vCPUs (AMD EPYC).", "r²SCAN single point of the perfect supercell, in our DFT code (144 atoms): 56 s on 16 vCPUs (AMD EPYC).", "r²SCAN single point of the guest in the perfect crystal, in our DFT code (145 atoms): 96 s on one H200.", "r²SCAN single point of the perfect supercell, in our DFT code (144 atoms): 72 s on one H200.", "PBEsol relaxation of the bulk, in our DFT code (2 atoms): 8 s on 16 vCPUs (AMD EPYC).", "PBEsol single point of the guest in the perfect crystal, in our DFT code (145 atoms): 54 s on one H200.", "PBEsol single point of the perfect supercell, in our DFT code (144 atoms): 40 s on one H200.", "RPBE relaxation of the bulk, in our DFT code (2 atoms): 9 s on 16 vCPUs (AMD EPYC).", "RPBE single point of the guest in the perfect crystal, in our DFT code (145 atoms): 67 s on one H200.", "RPBE single point of the perfect supercell, in our DFT code (144 atoms): 44 s on one H200.", "r²SCAN single point of the bicrystal with its guests, in our DFT code (238 atoms): 192 s on one H100.", "PBEsol single point of the bicrystal with its guests, in our DFT code (238 atoms): 96 s on one H100.", "PBEsol single points of the grains' perfect crystals, in our DFT code (2 atoms): 9 s on one H200.", "RPBE single point of the bicrystal with its guests, in our DFT code (238 atoms): 51 s on one H100.", "RPBE single points of the grains' perfect crystals, in our DFT code (2 atoms): 10 s on one H200.", "r²SCAN single point of the bicrystal, in our DFT code (232 atoms): 176 s on one H200.", "PBEsol single point of the bicrystal, in our DFT code (232 atoms): 81 s on one H200.", "RPBE single point of the bicrystal, in our DFT code (232 atoms): 50 s on one H200.", "r²SCAN transmission in our DFT code, 2 runs (348 to 352 atoms): 365 to 381 s each on one H100.", "PBEsol transmission in our DFT code (352 atoms): 345 s on one H100.", "LAK transmission in our DFT code (352 atoms): 416 s on one H100.", "r²SCAN transmission in our DFT code (349 atoms): 325 s on one H200.", "PBEsol transmission in our DFT code (349 atoms): 302 s on one H200.", "LAK transmission in our DFT code (349 atoms): 375 s on one H200.", "r²SCAN relaxation of the boundary with its guests taken out again, in our DFT code (230 atoms): 36 s on one H100."]}